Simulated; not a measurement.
{"formula": "K3CrS4", "space_group": "Fmm2", "property": "plasma frequency and Fermi velocity", "method": {"name": "r²SCAN+rVV10", "program": "The DFT code and BoltzTraP2 26.3.1", "known_error": "In our tests on 28 metals, its plasma frequencies missed the measured ones by 13% in the median and were mostly too high, most of all in the magnets Fe and FeSn, at 1.7 and 2.6 times the measured."}, "notes": ["BoltzTraP2 interpolated the bands from 439 irreducible k-points. The sums over the Fermi surface are at 300 K, without spin–orbit coupling. The plasma frequency is Drude's, unscreened. All electrons are taken to have one mean free path λ, which isn't calculated. Correlations that make electrons heavier are left out.", "These are the figures of the magnetic order that is given, and can change much with that order.", "The remaining notes are on the crystal's structure and ground state.", "Without a U, r²SCAN+rVV10 can turn an insulating sulfide or selenide with moments into a metal, as r²SCAN did GaV₄S₈ in our tests, though most such metals had no gap in HSE06 either.", "r²SCAN+rVV10 can give a metal moments that are too large, or that the real one lacks, and can choose the wrong order."], "structure": {"cell": {"a": 9.652, "b": 11.637, "c": 7.638}, "sites": [["K", "4a", 0, 0, 0], ["K", "8b", 0.25, 0.25, 0.0757], ["Cr", "4a", 0, 0, 0.4965], ["S", "8c", 0, 0.1545, 0.3418], ["S", "8d", 0.1765, 0, 0.6607]], "relaxed_in": "r²SCAN+rVV10", "starting_structure": "a calculated one, made by putting other elements into a structure from the Materials Project or the Crystallography Open Database and relaxing it with the learned potential PET-OMat"}, "values": {"plasma_frequency_eV": 1.12, "rms_fermi_velocity_1e5_m_per_s": 1.4, "resistivity_times_mean_free_path_1e-16_ohm_m2": 59.6, "lowest_plasma_frequency_eV": 0.79, "highest_plasma_frequency_eV": 1.31, "resistivity_times_mean_free_path_along_best_axis_1e-16_ohm_m2": 46.2, "resistivity_times_mean_free_path_along_worst_axis_1e-16_ohm_m2": 108, "spin_polarisation_of_current_percent": 100}, "ground_state": {"method": "r²SCAN+rVV10", "program": "dft", "energy_above_hull_meV_per_atom": 87, "magnetic_order": "ferromagnetic"}, "notes_on_the_results": {"notes": ["The plasma frequency is 1.31 eV along a, 1.18 along c and 0.79 along b, with a root mean square of 1.12.", "The resistivity times λ is 46.2 × 10⁻¹⁶ Ω m² along a, 51.6 along c and 108 along b, with a harmonic mean of 59.6.", "The mean plasma frequency is 1.12 eV for the majority spin and 0.00 eV for the minority spin, which add in squares. In these sums the two spins have 0.65 and 0.00 states per eV and atom. With one relaxation time, the current's spin polarisation is 100%, in favour of the majority spin.", "The remaining notes are on the crystal's structure and ground state.", "The crystal's relaxation began in space group I-43m with 8 atoms in the primitive cell, and didn't keep that symmetry.", "Another structure of this formula, one from Alexandria in space group Pnma, lies 48 meV per atom below the crystal."]}, "run_times": {"this_property": ["r²SCAN+rVV10 single point with band energies, 5 runs (8 atoms, 8×8×8 k-mesh, spin-polarised): from 39 s (bands at 175 k-points) to 73 s (bands at 320 k-points) on 16 vCPUs (Intel Xeon), summing to 4.3 min.", "BoltzTraP2, band interpolation and Boltzmann transport, 3 runs (8 atoms, 2 bands): from 2 s (71 irreducible k-points) to 3 s (439 irreducible k-points) on 4 vCPUs (AMD EPYC), summing to 8 s.", "Together these used 70 vCPU-minutes."]}}